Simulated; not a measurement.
{"formula": "CsTmZnTe3", "space_group": "Cmcm", "property": "relaxed structure and ground state", "method": {"name": "r²SCANh", "program": "our DFT code", "in_general": "The crystal is relaxed with density functional theory in our DFT code, a plane-wave PAW code, using r²SCANh, a hybrid of r²SCAN with a tenth of exact exchange, with spin. DFT starts from a learned potential's guess (PET-MAD or PET-OMat) where that lies near the starting structure, and from the starting structure too where the guess goes far. A few collinear magnetic orders are tried wherever a moment survives, and the relaxation keeps the starting symmetry unless such an order lowers it. All this is at 0 K, for perfectly ordered crystals, without zero-point energy, spin–orbit coupling, a Hubbard U or long-range dispersion forces. Here r²SCAN relaxes each crystal first and searches its magnetic orders. r²SCANh then relaxes it again on a coarser k-mesh, and its energy is corrected to the usual mesh by the change that r²SCAN shows between the two. That leaves an error of about 2 meV per atom in an insulator, and up to 20 in a metal. Where both functionals give a crystal no moments and a gap of over 0.15 eV, and r²SCAN shows that the coarser mesh displaces its structure, that is corrected in the same way.", "caveats": ["Holding 4f in the core can leave false steps in formation energy against La and Lu, which keep it in the valence. We haven't measured them in r²SCANh. A frozen 4f shell overstates the lanthanides' contraction. In our r²SCAN tests against measured cells, insulators' volumes were typically 2% too large with Pr or Nd and 1 to 2% too small with Dy to Tm, against 0.5% too large with Y, La or Lu.", "Spin–orbit coupling, which is left out, may narrow this gap. In our tests on 257 tellurides, pooled over methods from PBE and r²SCAN to hybrids and G₀W₀, it took 0.2 eV off the gap in the median, and up to 0.6.", "Our PAW files hold the 4f electrons of Tm in the core, as those of a trivalent ion, so its 4f moments and levels are left out unless a method treats that shell by name."]}, "notes": ["Tm is calculated as trivalent, with its 4f electrons held in the core, so their moment and levels are left out. Its PAW file is pslibrary's, regenerated by Quantum ESPRESSO 7.5's atomic code with an added f projector that was set by agreement with VASP.", "Holding 4f in the core can leave false steps in formation energy against La and Lu, which keep it in the valence. We haven't measured them in r²SCANh. A frozen 4f shell overstates the lanthanides' contraction. In our r²SCAN tests against measured cells, insulators' volumes were typically 2% too large with Pr or Nd and 1 to 2% too small with Dy to Tm, against 0.5% too large with Y, La or Lu."], "structure": {"cell": {"a": 4.38, "b": 17.09, "c": 11.586}, "sites": [["Cs", "4c", 0, 0.254, 0.25], ["Tm", "4a", 0, 0, 0], ["Zn", "4c", 0, 0.5378, 0.25], ["Te", "4c", 0, 0.9421, 0.25], ["Te", "8f", 0, 0.3818, 0.5563]], "relaxed_in": "r²SCANh", "starting_structure": "a measured one from the Crystallography Open Database", "before_relaxation": {"space_group": "Cmcm", "cell": {"a": 4.347, "b": 16.712, "c": 11.516}, "sites": [["Cs", "4c", 0, 0.2551, 0.25], ["Tm", "4a", 0, 0, 0], ["Zn", "4c", 0, 0.5396, 0.25], ["Te", "4c", 0, 0.9411, 0.25], ["Te", "8f", 0, 0.3784, 0.5545]]}}, "values": {"volume_Å3_per_atom": 36.14, "density_g_per_cm3": 5.74, "formation_energy_eV_per_atom": -1.348, "band_gap_eV": 2.28, "least_direct_gap_eV": 2.28, "magnetic_order_without_4f_moments": "none"}, "measured": ["Measured at 153 K: a = 4.347 Å, b = 16.712 Å and c = 11.516 Å (Yao et al., Inorganic Chemistry, 2004; COD 4312037). The relaxed volume is 3.7% larger. In the measured cell, the relaxed fractional coordinates put every atom within 0.06 Å of its measured place."], "notes_on_the_results": {"notes": ["Relaxed CsTmZnTe₃: space group Cmcm, 12 atoms in the primitive cell, 36.14 Å³ per atom, 5.74 g/cm³", "Neighbours: Cs has 8 Te (2 at 3.89, 4 at 3.90 and 2 at 4.17 Å). Tm has 6 Te (4 at 3.05 and 2 at 3.06 Å) [TmTe₆ octahedron]. Zn has 4 Te (2 at 2.63 and 2 at 2.73 Å) [ZnTe₄ tetrahedron, angles 106 to 117°]. Te1 has 2 Zn at 2.73 Å (106° apart), 2 Tm at 3.06 Å and 2 Cs at 3.89 Å. Te2 has 1 Zn at 2.63 Å, 2 Tm at 3.05 Å and 3 Cs (2 at 3.90 and 1 at 4.17 Å). The shortest Tm–Zn distance is 3.69 Å.", "Formation energy: −1.348 eV per atom, from bcc Cs (space group Im-3m), hcp Tm (space group P6_3/mmc, with weak ferromagnetic 5d moments in r²SCANh), hcp Zn (space group P6_3/mmc) and trigonal Te (space group P3_121).", "Magnetism: no moments. Tm's 4f moment is left out, since its 4f electrons are held in the core.", "r²SCAN had relaxed the crystal to 36.17 Å³ per atom.", "Band gap (r²SCANh): 2.28 eV, direct, at Γ. Spin–orbit coupling, which is left out, may narrow this gap. In our tests on 257 tellurides, pooled over methods from PBE and r²SCAN to hybrids and G₀W₀, it took 0.2 eV off the gap in the median, and up to 0.6. On this structure r²SCAN's gap is 1.78 eV, and direct."]}, "run_times": {"this_calculation": ["Our DFT code, r²SCAN single point, 3 runs (12 atoms): from 8 s (20 k-points) to 21 s (24 k-points, spin-polarised) on 4 vCPUs (Intel Xeon), summing to 46 s.", "Our DFT code, r²SCAN relaxation (12 atoms, 24 k-points, 6 steps): 23 s on 4 vCPUs (Intel Xeon).", "Our DFT code, r²SCAN relaxation (12 atoms, 120 k-points, 3 steps): 14 s on 16 vCPUs (Intel Xeon).", "Our DFT code, r²SCANh relaxation (12 atoms, 20 k-points, 4 steps): 4.8 min on 16 vCPUs (AMD EPYC).", "Our DFT code, r²SCAN single point with band energies (12 atoms, 24 k-points, bands at 48 k-points): 13 s on 16 vCPUs (Intel Xeon).", "Our DFT code, r²SCAN single point with band energies (12 atoms, 24 k-points, bands at 4 k-points): 9 s on 4 vCPUs (Intel Xeon).", "Our DFT code, r²SCANh single point with band energies (12 atoms, 24 k-points, bands at 1 k-point): 1.8 min on 16 vCPUs (AMD EPYC).", "Together these used 2.0 vCPU-hours."]}}